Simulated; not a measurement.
{"formula": "LuTaO4", "space_group": "C2/c", "property": "surface energy and band edges", "of": {"face": "(0 1 0)", "termination": "2 O, with Lu at 0.87 Å beneath it as cut"}, "method": {"name": "r²SCAN on a slab, with HSE06 for the band edges that are marked so", "program": "dft", "known_error": "In our tests on ten faces, ionisation energies were on average 0.4 eV off in HSE06 and 0.8 in r²SCAN, and up to 1.1 and 1.7 too low (MgO), and seven faces' affinities 0.3 and 0.4 eV off on average, and up to 0.9 and 1.2; the surface energy is untested."}, "notes": ["The cut breaks 15.3 Lu–O (2.32 Å) bonds per nm², for the two new faces together.", "The slab is bare and stoichiometric. A learned potential (PET-OMat) chose its cut and starting positions, from which r²SCAN relaxed it, with its middle held. A reconstruction may have been missed.", "The values leave out spin–orbit coupling.", "The remaining notes are on the crystal's structure and ground state.", "In a wide-gap oxide of Ti, V, Nb, Ta, Mo or W, the gap in r²SCAN is typically 0 to 15% below the measured edge of absorption, by our tests."], "values": {"surface_energy_J_per_m2": 0.8, "ionisation_energy_eV": 8.01, "electron_affinity_eV": 3.38, "ionisation_energy_hse06_eV": 8.79, "electron_affinity_hse06_eV": 3.04, "gap_at_face_eV": 4.62, "tensile_surface_stress_averaged_over_directions_N_per_m": 1.3, "outer_atoms_move_out_from_slab_middle_A": {"O": -0.02}}, "structure": {"cell": {"a": 6.918, "b": 10.831, "c": 5.025, "beta": 131.04}, "sites": [["Lu", "4e", 0, 0.1314, 0.25], ["Ta", "4e", 0, 0.6033, 0.25], ["O", "8f", 0.1612, 0.2887, 0.6608], ["O", "8f", 0.246, 0.4684, 0.2173]], "relaxed_in": "r²SCAN", "starting_structure": "a calculated one from the Materials Project", "slab": {"atoms": 36, "thickness_A": 16.2, "surface_cell": {"a": 5.03, "b": 5.24, "gamma": 95.3}}}, "ground_state": {"method": "r²SCAN", "program": "dft", "energy_above_hull_meV_per_atom": 0, "magnetic_order": "none"}, "run_times": {"this_property": ["The learned potential PET-OMat, first guess at the structure, which DFT may not use (12 atoms): 11 s on 4 vCPUs (Intel Xeon).", "The learned potential PET-OMat, screening and relaxations of candidate slabs, 3 runs (at most 128 atoms): from 81 s (1 face) to 7.4 min (14 faces) on 16 vCPUs (AMD EPYC), summing to 11 min.", "r²SCAN relaxation in a fixed cell, 6 runs (cell with vacuum): from 19 s (24 atoms, 16 k-points, 6 steps) to 41 s (60 atoms, 12 k-points, 7 steps) on 16 vCPUs, summing to 3.1 min.", "r²SCAN single point, 8 runs: from 10 s (12 atoms, 80 k-points) to 44 s (36 atoms, 16 k-points, cell with vacuum) on 4 vCPUs (AMD EPYC), summing to 2.5 min.", "r²SCAN single point, 4 runs (16 k-points, cell with vacuum): from 15 s (36 atoms) to 29 s (60 atoms) on 16 vCPUs, summing to 91 s.", "r²SCAN single point with band energies, 3 runs (16 k-points, cell with vacuum): from 31 s (36 atoms, bands at 38 k-points) to 57 s (60 atoms, bands at 29 k-points) on 16 vCPUs (AMD EPYC), summing to 2.3 min.", "r²SCAN single point with band energies, 2 runs (12 atoms, bands at 1 k-point): 6 s (45 k-points) and 7 s (48 k-points) on 4 vCPUs (AMD EPYC).", "HSE06 single point with band energies (12 atoms, 45 k-points, bands at 4 k-points): 10 s on 16 vCPUs (AMD EPYC).", "HSE06 single point, 3 runs (cell with vacuum): from 1.9 min (24 atoms, 9 k-points) to 6.0 min (36 atoms, 6 k-points) on 16 vCPUs (AMD EPYC), summing to 13 min.", "Together these used 8.5 vCPU-hours.", "These runs were for 3 cuts of its faces together."]}}